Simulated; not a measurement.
{"material": "amorphous Si₆₈B₁₇La₁₅ oxide", "nominal_atomic_percent": {"B": 5.99, "La": 5.28, "O": 64.79, "Si": 23.94}, "how_its_cells_were_made": "The learned potential PET-MAD-S 1.6 cooled 6 melts of about 100 atoms (starting temperature 4200 to 4400 K) at 120 K/ps, with its pressure corrected to DFT's, to 45% of their starting temperature, and then to 300 K in a few ps. VASP, in r²SCAN+rVV10 without spin, then relaxed each glass's atoms and volume at 0 K. Springs kept the hot anions from pairing. So fast a quench leaves more disorder than a real glass has, and the composition may really crystallise or unmix.", "cell": "Number 1 of 6. One cell's values scatter about the glass's.", "atoms_in_the_cell": {"B": 6, "La": 6, "O": 66, "Si": 24}, "structure": {"method": "A learned potential's quench, last relaxed in r²SCAN+rVV10 by our DFT code.", "cubic_cell_side_angstrom": 11.518, "positions_angstrom": {"B": [[8.8, 0.48, 10.46], [7.35, 8.35, 9.31], [6.6, 9.53, 7.21], [7.69, 5.18, 1.13], [7.48, 4.4, 3.62], [6.02, 2.26, 8.88]], "La": [[7.38, 8.27, 1.98], [11.37, 10.35, 8.62], [11.33, 1.28, 0.74], [10.47, 3.67, 4.21], [1.01, 2.61, 8.47], [7.22, 5.26, 9.78]], "O": [[2.55, 7.27, 1.85], [1.12, 7.94, 8.83], [7.2, 3.07, 3.6], [3.41, 4.79, 5.64], [6.93, 3.23, 8.83], [5.12, 8.01, 2.39], [0.53, 2.37, 10.51], [3.88, 2.79, 0.5], [10.65, 8.11, 2.32], [11.02, 10.18, 3.8], [4.84, 2.34, 9.61], [0.9, 4.41, 4.99], [2.74, 2.61, 4.3], [6.69, 1.61, 5.72], [9.47, 2.57, 1.96], [6.15, 7.41, 9.13], [1.29, 9.63, 5.73], [1.95, 5.04, 0.61], [9.02, 1.74, 11.06], [2.96, 4.12, 9.9], [8.52, 7.47, 9.06], [6.14, 1.06, 8.2], [9.07, 1.49, 4.71], [3.49, 9.64, 1.19], [7.49, 0.05, 10.37], [10.06, 6.29, 4.25], [2.92, 7.49, 5.84], [0.3, 2.23, 3.15], [11.43, 10.55, 1.23], [1.8, 5.78, 7.48], [8.93, 10.0, 2.07], [7.98, 4.04, 0.38], [2.26, 1.29, 2.03], [5.03, 10.27, 10.53], [2.89, 6.81, 10.39], [7.98, 4.97, 4.77], [2.95, 9.03, 3.7], [1.06, 0.52, 8.16], [6.54, 10.6, 1.06], [8.61, 6.76, 6.52], [7.3, 8.9, 10.68], [10.85, 11.43, 6.04], [7.46, 5.17, 2.49], [10.12, 8.87, 7.37], [4.5, 6.21, 7.47], [1.51, 0.31, 4.45], [6.7, 10.66, 6.47], [0.74, 5.47, 9.78], [2.43, 9.55, 10.36], [9.89, 11.33, 10.1], [0.35, 5.8, 2.46], [7.78, 7.66, 4.13], [7.29, 9.44, 8.38], [5.74, 8.54, 6.8], [3.75, 8.44, 8.49], [6.96, 1.74, 1.08], [3.15, 0.35, 11.37], [8.68, 0.77, 7.23], [7.69, 6.33, 0.47], [10.66, 6.35, 7.97], [5.33, 4.73, 10.84], [2.76, 4.95, 3.11], [10.65, 2.54, 6.47], [6.99, 0.46, 3.35], [4.76, 0.75, 1.97], [0.84, 7.52, 4.33]], "Si": [[7.47, 1.64, 4.33], [2.04, 8.45, 4.89], [8.54, 6.55, 4.91], [11.21, 7.02, 3.34], [3.62, 8.45, 2.3], [6.61, 10.35, 10.93], [3.56, 1.34, 1.07], [2.16, 5.36, 10.58], [2.59, 8.17, 9.56], [1.94, 5.8, 2.03], [10.5, 9.79, 2.28], [8.36, 2.51, 0.83], [0.65, 6.4, 8.45], [1.72, 1.61, 3.54], [3.57, 10.32, 11.26], [9.47, 7.48, 7.7], [7.06, 0.64, 6.97], [3.14, 6.07, 6.57], [5.05, 7.65, 7.96], [9.85, 1.2, 6.17], [0.39, 10.78, 4.97], [4.35, 3.51, 10.62], [2.4, 4.19, 4.51], [6.35, 0.49, 1.87]]}}, "density": {"method": "The volume that VASP's r²SCAN+rVV10 gave after the learned potential's quench.", "known_error": "It was 4% from the measured density (root mean square) in 45 oxide glasses and dense films.", "g_per_cm3": 2.86}, "thermal_conductivity": {"method": "Calculated by the harmonic theory of Allen and Feldman, in r²SCAN+rVV10 without spin, by our plane-wave PAW DFT code. That relaxed the cell's atoms again at its volume, to 0.003 eV/Å, and found its force constants by perturbation theory, at 500 eV and Γ. They were interpolated to 4×4×4 wavevectors, with the long-ranged forces of the Born charges. A mode's diffusivity sums its couplings to the others by the heat flux, and we gave that sum's delta function a Gaussian's standard deviation of 1.4 meV, which is four spacings of the lower half of the modes. The modes have Bose–Einstein statistics, and the structure is frozen at every temperature. Anharmonicity, the long free paths of sound waves, any electrons' heat and a film's interfaces are left out.", "known_error": "It usually reads low, and it failed its check on films. For about 55 bulk oxide glasses at room temperature, it gave a median 0.8 of the measured value, and 0.65 to 1.1 for eight in ten. About a quarter of those were measured as diffusivities, which we multiplied by our own heat capacities. For 19 oxide and nitride films the median was 0.8 too, but that range was 0.5 to 1.6, and it predicted the changes between one laboratory's films no better than assuming none. In–Zn and In–Ga–Zn oxides read 0.45 to 0.75, and no oxide of Hf or Zr could be checked. Other temperatures are nearly unchecked, and the cold values can be much lower still, as Si₃N₄'s was at 100 K.", "at_300_k_w_per_m_k": 0.637, "along_x_y_and_z_at_300_k_w_per_m_k": [0.59, 0.653, 0.669], "by_temperature_w_per_m_k": {"100 K": 0.327, "150 K": 0.445, "200 K": 0.529, "250 K": 0.591, "300 K": 0.637, "400 K": 0.702, "500 K": 0.744, "600 K": 0.772}}, "dielectric_response": {"method": "Perturbation theory in r²SCAN+rVV10 by our DFT code, on a shifted 2×2×2 mesh, with the ions' part from the harmonic modes at Γ. One soft mode can dominate that part in a cell.", "known_error": "These weren't themselves checked against measurements. In 356 oxide cells both constants were a median 2% above those of a method in VASP, whose static constant erred by about 25% against measured oxides. That one was 1.6 to 1.8 times too high for five of nine films with much La or Zr, and only 0.4 to 0.6 of the four highest measured constants, those of Nb₂O₅, SrTa₂O₆, LaLuO₃ and a bismuth borate.", "electronic_dielectric_constant": 2.42, "static_dielectric_constant": 5.84, "mean_born_charges_e": {"B": 2.23, "La": 3.72, "O": -1.71, "Si": 3.21}}, "run_times": ["r²SCAN+rVV10 relaxation, perturbation theory with a field and Allen–Feldman sums in our DFT code (102 atoms): 483 s on 16 vCPUs (AMD EPYC)."]}